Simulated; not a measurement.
{"formula": "BaTi5O11", "space_group": "P2_1/c", "property": "point defect", "of": {"defect": "K on Ba's site"}, "method": {"name": "r²SCAN supercell at one k-point, searched from several starting structures in PBEsol, relaxed in VASP, given its energies by single points in our DFT code, corrected for its size, and set against HSE06's band edges, with VASP's changes of energy in a larger supercell of 272 atoms", "program": "VASP 6.6.1 for the supercells' structures, with our DFT code for their energies, our DFT code for the band edges and the permittivity, and pydefect 0.10.1 for the correction", "known_error": "Twenty-four acceptors' levels were 0.26 eV from measured ones on average, and mostly too deep; formation energies were 0.5 eV off for Schottky and Frenkel pairs, nearly all in halides, and a like calculation of neutral oxygen vacancies was 0.8 eV off; those tests had no larger supercell, with which 21 acceptors' error fell from 0.22 to 0.16 eV. All those tests but the oxygen vacancies' had VASP's energies for the supercells, and not our DFT code's. The cells weren't relaxed again in our DFT code, which would usually change the energies only slightly."}, "notes": ["Charges from +3 to −1 were calculated, in a supercell of 136 atoms whose images lie 9.9 Å apart. There, at one mean-value k-point, away from Γ, VASP relaxed 68 defect structures with PBEsol, and then, with r²SCAN, the best at each charge that the defect held. A relaxation stops, often at its first step in the second functional, once it is predicted to gain under 4 meV more in the first or 8 meV in the second, and that gain is counted. One that runs out of steps may have up to 50 meV left. The size correction (after Kumagai and Oba) uses a static permittivity of 41 to 60 by axis.", "This K has no valence electron left to give once the defect's charge is −1, so at +3 the further holes are on the host's atoms. Only the nearest neighbours are listed, so longer bonds may be left out. In such a compound of Ti, HSE06's gap may be too wide as well as too narrow, and the levels' depths err with it. The edges' error also passes into the formation energies of charged states, and of those with a shallow or localised carrier.", "The remaining notes are on the crystal's structure and ground state.", "In a wide-gap oxide of Ti, V, Nb, Ta, Mo or W, the gap in r²SCAN is typically 0 to 15% below the measured edge of absorption, by our tests."], "caution": "Some of these results are doubtful; see the notes after them.", "values": {"host_band_gap_eV": 4.29, "stable_charges": null, "transition_levels": [{"charges": "+3/+2", "above_valence_band_eV": 1.13, "below_conduction_band_eV": 3.16}, {"charges": "+2/+1", "above_valence_band_eV": null, "below_conduction_band_eV": null}, {"charges": "+1/-1", "above_valence_band_eV": null, "below_conduction_band_eV": null}], "formation_energy_with_fermi_level_at_valence_band_top_eV": {"+3": -1.91, "+2": -0.78, "+1": null, "-1": 2.96}, "formation_energy_with_fermi_level_in_mid_gap_eV": 0.82, "growth_for_these_energies": {"favours_the_defect": "most", "chemical_potentials_from_elements_at_0_K_eV": {"K": -3.1, "Ba": -6.31}, "in_equilibrium_with": ["O₂ gas at 1000 K and 1 bar", "solid TiO₂ from the Materials Project", "solid Ba₂Ti₉O₂₀ from the Materials Project", "solid K₂Ti₆O₁₃ from the Materials Project"]}, "unpaired_electrons": {"+3": 0, "+2": 1, "+1": 0, "-1": 0}}, "structure": {"cell": {"a": 7.545, "b": 14.091, "c": 9.939, "beta": 130.28}, "sites": [["Ba", "4e", 0.0344, 0.0823, 0.2346], ["Ti", "4e", 0.0239, 0.661, 0.6559], ["Ti", "4e", 0.2395, 0.1758, 0.6894], ["Ti", "4e", 0.295, 0.6611, 0.0512], ["Ti", "4e", 0.4764, 0.5095, 0.7314], ["Ti", "4e", 0.4906, 0.1743, 0.07], ["O", "4e", 0.0195, 0.6037, 0.84], ["O", "4e", 0.0123, 0.7477, 0.0063], ["O", "4e", 0.2114, 0.5716, 0.6713], ["O", "4e", 0.2346, 0.2394, 0.8709], ["O", "4e", 0.2474, 0.0871, 0.0254], ["O", "4e", 0.2666, 0.7412, 0.8749], ["O", "4e", 0.2809, 0.0833, 0.5835], ["O", "4e", 0.2991, 0.5909, 0.2281], ["O", "4e", 0.4799, 0.2412, 0.2428], ["O", "4e", 0.4988, 0.0979, 0.9119], ["O", "4e", 0.5063, 0.5745, 0.1065]], "relaxed_in": "r²SCAN", "starting_structure": "a measured one from the Crystallography Open Database"}, "ground_state": {"method": "r²SCAN", "program": "our DFT code", "energy_above_hull_meV_per_atom": 1, "magnetic_order": "none"}, "notes_on_the_results": {"notes": ["Aligned by the mean electrostatic potential, HSE06's valence-band top lies 0.66 eV below r²SCAN's, and its conduction-band bottom 0.51 eV above r²SCAN's, whose gap is 3.12 eV with the supercell's settings. Unless it is said below, a deep level stays put while those edges move, so its depth changes by that edge's shift.", "The formation energies and levels are from single points in our DFT code with r²SCAN, at the same k-point, on the structures that VASP relaxed: the perfect cell's and the defect's at charges of +3, +2, +1 and −1, and also as the trapped hole distorts it. The elements' energies are our DFT code's too, as the chemical potentials are. The structures, the spins, the orbitals that decide which states count and the changes in the larger supercell are VASP's. So are r²SCAN's own gap and band edges above.", "With r²SCAN, VASP also relaxed the states that are stable or nearly so in a larger supercell, of 272 atoms whose images lie 15.3 Å apart, and corrected them likewise. That changed their energies by −0.05 eV at +3, −0.08 eV at +2, +0.01 eV at +1, −0.01 eV at 0 with the hole trapped and +0.01 eV at −1. The results include those changes, while the structures and any other state's energy are the first cell's. Counting from the valence-band top, the first cell alone gave (+3/+2) at 1.16 eV; (+2/−1) at 1.22 eV. Not all of that is settled.", "At a charge of −1, it has 11 O at 2.68 to 3.29 Å, where Ba had 11 O at 2.67 to 3.24 Å. At a charge of +2, with one unpaired electron and 91% of the atoms' spin on two O, it has 13 O at 2.76 to 3.35 Å, where Ba had 12 O at 2.67 to 3.35 Å, and one O atom has moved 1.1 Å towards the defect's site, and two O have formed a bond of 1.34 Å. At a charge of +3, it has 11 O at 2.63 to 3.16 Å, where Ba had 11 O at 2.67 to 3.24 Å, and one O atom has moved 1.6 Å off its site, and two O have formed a bond of 1.42 Å.", "At a charge of +1 it or the atoms near it can rearrange, but the best such structure that was found misses being stable by 0.61 eV where it comes nearest: it has 11 O at 2.69 to 3.17 Å, where Ba had 11 O at 2.67 to 3.24 Å, and one O atom has moved 0.9 Å off its site, and two O have formed a bond of 1.48 Å.", "These energies put the crystal 1 meV per atom above its competing phases of other formulas, which is within the functional's error, so it is taken as level with them, which narrows the chemical potentials' range or fixes them.", "These further numbers aren't settled. The distortion that traps the hole costs 1.20 eV, so that its light would peak at 2.37 eV.", "The closed shell at a charge of +1 came out unstable beside a stable open one, from whose structure it wasn't started. So a lower form or spin of it may have been missed, and its energy and levels aren't settled.", "These numbers aren't settled, and are only for information. The charges that came out stable are +3, +2 and −1. With the Fermi level at the valence-band top, the formation energy came out at 1.07 eV at a charge of +1. Counted from the valence-band top, the runs put the level (+2/−1) at 1.25 eV.", "With the Fermi level at the valence-band top, the formation energy is 2.25 eV at a charge of 0. By these runs that charge is never stable.", "O₂ is taken as no richer than at 1000 K and 1 bar, and all else is at 0 K. With the Fermi level less than 0.64 eV above the valence-band top, or less than 1.32 eV below the conduction-band bottom, its energy is below zero, so it would form until it had pushed the Fermi level back."]}, "run_times": {"this_property": ["Our DFT code, r²SCAN single point, 7 runs: from 27 s (68 atoms, 12 k-points) to 5.2 min (136 atoms, 1 k-point, spin-polarised, charged cell) on 4 vCPUs (Intel Xeon), summing to 17 min.", "Our DFT code, HSE06 single point with band energies (68 atoms, 8 k-points, bands at 4 k-points): 9.8 min on 32 vCPUs (Intel Xeon).", "Our DFT code, r²SCAN single point with band energies, 2 runs (68 atoms, 24 k-points): 56 s (bands at 4 k-points) and 91 s (bands at 12 k-points) on 4 vCPUs.", "Our DFT code, r²SCAN DFPT Γ-point phonons, permittivity and Born charges with their ground state (68 atoms, 12 k-points, further k-points of its own for the field's response): 8.8 min on 16 vCPUs (AMD EPYC).", "pydefect, finite-size charge corrections, 86 runs: 2 to 7 s each on 4 vCPUs, summing to 4.3 min.", "Its runs, timed or not, include those on the perfect crystal, and any on an element, but not those behind its hull of competing phases."]}}